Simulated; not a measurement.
{"formula": "CeMo6S8", "space_group": "R-3", "property": "magnetic ground state among collinear orders", "method": {"name": "r²SCAN", "program": "dft", "known_error": "On compounds of Ce, Yb and the actinides in our tests, it told rightly whether a magnet has a net moment or is an antiferromagnet in 29 of 41, and gave moments to 30 of 43 that have no magnetic order."}, "notes": ["The moments are spins alone, and a site's is that within a sphere whose radius is about 0.4 of its atom's shortest bond.", "r²SCAN leaves the 4f electron of trivalent Ce at the Fermi level, which can make an insulator a metal. A partly filled 4f shell has several states in r²SCAN, and a calculation can end in one that is up to 0.1 eV per atom above the lowest.", "r²SCAN can give a metal moments that are too large, or that the real one lacks, and can choose the wrong order.", "The moment on Ce is the spin alone, without the orbital moment, which opposes the spin and is usually larger."], "caution": "Some of these results are doubtful; see the notes after them.", "structure": {"cell": {"a": 9.174, "c": 11.482}, "sites": [["Ce", "3a", 0, 0, 0], ["Mo", "18f", 0.0159, 0.1742, 0.4038], ["S", "6c", 0, 0, 0.2428], ["S", "18f", 0.002, 0.3765, 0.2507]], "relaxed_in": "r²SCAN", "starting_structure": "a calculated one from the Materials Project"}, "values": {"magnetic_order": "antiferromagnetic", "kind_of_order_is_decided_in_this_method": false, "net_moment_μB_per_formula_unit": 0.0, "site_moments_μB": {"Ce": [0.94, -0.94]}, "list_of_orders_from_another_structure_or_filling": [{"order": "the ground state's order (spins opposed in 1/3 of the Ce–Ce pairs at 6.52 Å)", "energy_meV_per_magnetic_atom": -133}, {"order": "spins opposed in 2/3 of the Ce–Ce pairs at 6.52 Å", "energy_meV_per_magnetic_atom": -131}, {"order": "spins opposed in all of the Ce–Ce pairs at 6.52 Å", "energy_meV_per_magnetic_atom": -21}, {"order": "parallel spins", "energy_meV_per_magnetic_atom": 0}]}, "ground_state": {"method": "r²SCAN", "program": "dft", "energy_above_hull_meV_per_atom": 0}, "notes_on_the_results": {"notes": ["By their coarse meshes of k-points, the list's energies can be several meV off.", "The magnetic order is undecided, since the lowest states are too close to rank with confidence. One of them has a net moment of 0.8 μB per formula unit, and the values are for another. Spins are opposed in 1/3 of the Ce–Ce pairs at 6.53 Å and in 2/3 at 9.17 Å. The spins form alternating (101) layers, 6.5 Å apart. With its spins parallel, the net moment is 0.81 μB per formula unit, which counts the spin outside the spheres too.", "This is the lowest state found from seven collinear starts. The list's distances and energies, per Ce, are from rougher runs with fewer k-points, on the structure to which parallel spins first relaxed. With the two compared states relaxed and with the full k-points, this state lies 1.2 meV per Ce below parallel spins. The list leaves out the state without moments, which lies at +94.", "Parallel spins gain 135 meV per Ce on leaving the crystal's symmetry, under which the electrons share a degenerate level's orbitals equally. That comes from filling some of those orbitals rather than others, together with the distortion, and mostly from the filling if the atoms hardly move. The comparison of the orders allows for it.", "Spin–orbit coupling, which the search of orders leaves out, splits an f shell's levels by itself, so the real crystal may gain nothing by distorting.", "The list is from before parallel spins gained 135 meV per Ce, so its differences hold much of that gain, and aren't couplings of the spins.", "The ground state's Fermi level lies about 0.2 eV below a gap of about 0.4 eV, with 2 holes between them for every 30 atoms."]}}